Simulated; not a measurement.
{"formula": "PbBrCl", "space_group": "Pnma", "property": "Seebeck coefficient against doping and temperature", "of": {"carriers": "holes"}, "method": {"name": "Boltzmann equation at a constant relaxation time, on HSE06's bands with spin–orbit coupling, as our own script fitted them to its levels and r²SCAN's", "program": "The DFT code and BoltzTraP2 26.3.1", "known_error": "In our only tests with gaps over 1 eV in r²SCAN, on three oxides and TiCoSb, whose gaps reach 2.2 eV, it fell short of all 14 measured coefficients, typically by a third. Our checks add no k-points between the lines that a note describes, so a value can occasionally be off by several times what they show, above all where many bands cross near an edge, as in a supercell."}, "notes": ["Each mass is that of one parabolic band with as many holes and the same conductivity or Seebeck coefficient.", "The values without an axis are for grains of all orientations side by side.", "While one sign of carrier conducts, the coefficient depends on how the relaxation time changes with energy, and not on its length. The second set of values has scattering in proportion to the density of states, which in doped crystals missed measurements by more, nearly always falling short, and sometimes had the wrong sign.", "Doping only moves the Fermi level in the static crystal's bands, which is crude at 10²¹ per cm³. Phonon drag and polarons are left out, and whether the crystal can be so doped or so heated isn't calculated.", "The remaining notes are on the crystal's structure and ground state.", "Without spin–orbit coupling, the gap in r²SCAN+rVV10 of a halide of Tl or Pb is typically about 10% too narrow.", "With spin–orbit coupling a gap in r²SCAN+rVV10 is usually too narrow, so it needn't be nearer the real one than the gap without."], "caution": "Some of these results are doubtful; see the notes after them.", "structure": {"cell": {"a": 7.755, "b": 4.572, "c": 9.179}, "sites": [["Pb", "4c", 0.247, 0.25, 0.1045], ["Br", "4c", 0.4719, 0.25, 0.8318], ["Cl", "4c", 0.3585, 0.25, 0.4318]], "relaxed_in": "r²SCAN+rVV10", "starting_structure": "a calculated one from the Materials Project"}, "values": {"net_doping_per_cm3": [1e+18, 1e+19, 1e+20, 1e+21], "seebeck_coefficient_microvolt_per_K": {"300 K": [624, 427, 237, 101], "600 K": [732, 534, 338, 157], "900 K": [781, 583, 385, 192]}, "seebeck_coefficient_with_scattering_by_density_of_states_microvolt_per_K": {"300 K": [560, 363, 171, 19], "600 K": [653, 455, 259, 80], "900 K": [712, 514, 316, 126]}, "seebeck_coefficient_by_axis_microvolt_per_K": {"a": {"300 K": [615, 418, 228, 95], "600 K": [721, 523, 327, 147], "900 K": [770, 572, 374, 181]}, "b": {"300 K": [641, 444, 254, 114], "600 K": [746, 548, 351, 165], "900 K": [786, 588, 390, 194]}, "c": {"300 K": [622, 424, 232, 87], "600 K": [736, 538, 343, 171], "900 K": [804, 606, 409, 222]}}, "conductivity_over_relaxation_time_1e18_per_ohm_m_s": {"300 K": [0.019, 0.19, 1.9, 15], "600 K": [0.014, 0.14, 1.4, 12], "900 K": [0.0098, 0.098, 0.97, 8.6]}, "conductivity_over_relaxation_time_by_axis_1e18_per_ohm_m_s": {"a": {"300 K": [0.032, 0.31, 3.0, 22], "600 K": [0.021, 0.21, 2.1, 17], "900 K": [0.014, 0.14, 1.4, 12]}, "b": {"300 K": [0.018, 0.18, 1.8, 17], "600 K": [0.015, 0.15, 1.5, 13], "900 K": [0.011, 0.11, 1.1, 9.9]}, "c": {"300 K": [0.0083, 0.082, 0.81, 5.8], "600 K": [0.0058, 0.058, 0.57, 4.8], "900 K": [0.0044, 0.044, 0.43, 3.9]}}, "fermi_level_below_the_valence_band_top_eV": {"300 K": [-0.12, -0.06, 0.0, 0.1], "600 K": [-0.31, -0.2, -0.07, 0.07], "900 K": [-0.54, -0.36, -0.18, 0.01]}, "conductivity_mass_in_electron_masses": {"300 K": [1.5, 1.5, 1.5, 1.9], "600 K": [2.0, 2.0, 2.1, 2.4], "900 K": [2.9, 2.9, 2.9, 3.3]}, "seebeck_mass_in_electron_masses": {"300 K": [2.8, 2.8, 2.8, 3.6], "600 K": [3.2, 3.2, 3.2, 3.3], "900 K": [3.1, 3.1, 3.1, 3.0]}, "highest_power_factor_over_relaxation_time_1e10_W_per_m_K2_s": {"300 K": 15, "600 K": 29, "900 K": 32}, "doping_at_that_power_factor_per_cm3": {"300 K": 1e+21, "600 K": 8e+20, "900 K": 1e+21}, "seebeck_coefficient_at_that_power_factor_microvolt_per_K": {"300 K": 101, "600 K": 171, "900 K": 192}, "gap_of_these_bands_eV": 3.7}, "ground_state": {"method": "r²SCAN+rVV10", "program": "dft", "energy_above_hull_meV_per_atom": 0, "magnetic_order": "none"}, "notes_on_the_results": {"notes": ["The bands are r²SCAN's, corrected by a fit to HSE06's own levels at 38 k-points. Near the edges the fit misses a point that is left out of it by about 3 meV, on average.", "The bands have a gap of 3.70 eV, against a gap of 3.20 eV in r²SCAN with spin–orbit coupling.", "Within 0.3 eV of their top, the valence bands have maxima at a point near k = (0, 0.43, 0) (2 valleys) and at the zone-boundary point k = (0.5, 0, 0.5) (one valley, shared by 2 bands, 0.12 eV lower). Here k is in the reciprocal axes of the conventional cell. Valleys with a barrier of under 15 meV between them count as one. Where two bands cross, the interpolation can make the crossing look like a valley.", "The sums count the calculated bands' states within 1.2 eV of the band edges, with BoltzTraP2's limit on the Fermi function's argument (fd._FD_XMAX) set to 60. For the second set, our script finds the mean squared velocity at each energy in bins of 0.005 meV, on up to eight randomly shifted k-meshes.", "BoltzTraP2 interpolated the bands from 828 k-points that symmetry leaves distinct, and misses further points near the edges by about 1 meV. The crystal's lattice planes lie up to 9.2 Å apart, so each k-point near a band edge was put on a line of 16 across the zone, at right angles to those planes. As a check, the sums were repeated with lines of half as many, and with a Fourier series that is smoother from one line to the next, each time with other random shifts. That changes the given tables of Seebeck coefficients and conductivities by 3% or less, with a coefficient's size taken as at least 86 μV/K and at most 500.", "The highest power factor is sought among the dopings of 10¹⁷ to 10²¹ per cm³ that give the coefficient the carriers' own sign, and leave the Fermi level within 0.5 eV of the gap. At 300 and 900 K it is still rising at one of those limits.", "The remaining notes are on the crystal's structure and ground state.", "Learned potentials relaxed some other structures of this formula and put them higher, and DFT didn't calculate them, so one may still be lower."]}, "run_times": {"this_property": ["r²SCAN single point, 2 runs (12 atoms): 8 s (45 k-points) and 11 s (112 k-points) on 4 vCPUs (AMD EPYC).", "r²SCAN single point with band energies (12 atoms, 45 k-points, bands at 68 k-points): 8 s on 16 vCPUs (AMD EPYC).", "r²SCAN single point with band energies, 3 runs (12 atoms, 45 k-points): from 11 s (bands at 10 k-points) to 14 s (bands at 49 k-points) on 4 vCPUs (AMD EPYC), summing to 38 s.", "r²SCAN+SOC single point with band energies, 7 runs (12 atoms, 45 k-points): from 9 s (bands at 8 k-points) to 37 s (bands at 72 k-points) on 16 vCPUs, summing to 2.3 min.", "Gaussian-process model of a hybrid's correction to the bands, 3 runs: 1 to 2 s each on 4 vCPUs (AMD EPYC), summing to 5 s.", "HSE06+SOC single point with band energies, 2 runs (12 atoms, 18 k-points, light settings): 1.8 min (bands at 12 k-points) and 2.6 min (bands at 18 k-points) on 16 vCPUs (AMD EPYC).", "r²SCAN+SOC single point with band energies, 6 runs (12 atoms, 45 k-points): from 37 s to 2.6 min (both of those: bands at 106 k-points) on 16 vCPUs (Intel Xeon), summing to 9.4 min.", "BoltzTraP2, band interpolation and Boltzmann transport, 3 runs (12 atoms, 16 bands): from 14 s to 14 s (both of those: 828 irreducible k-points) on 4 vCPUs (AMD EPYC), summing to 42 s.", "BoltzTraP2, band interpolation and search for valleys (12 atoms, 16 bands, 196 irreducible k-points): 2 s on 4 vCPUs (AMD EPYC).", "Together these used 4.5 vCPU-hours."]}}